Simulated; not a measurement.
{"what": "Modifying a surface, as before an etch: OH replaced by F, on Si(111), with one OH on each top Si atom", "coverage": "6 exchanges in the cell, which is 5.2 per nm², or 2/3 for each (1×1) cell of the unreconstructed face", "series": "The coverage changes, through 1, 3, 6 and 9 in the cell.", "method": "Plane-wave PAW DFT in our DFT code, with a smooth cutoff centred on 570 eV, a Γ-centred 3×3 mesh, a dipole correction, and Gaussian smearing of 0.02 eV, extrapolated to zero. Slabs and gases were relaxed in r²SCAN+rVV10. RPBE, rev-vdW-DF2 and HSE06 are single points on the r²SCAN+rVV10 structures and lattice, and of those only rev-vdW-DF2 has dispersion. The cell keeps the untreated lattice, so a modified layer can be strained. Energies have no zero-point, thermal or spin–orbit terms, and none is a barrier. Each slab's energy had a search for lower electronic states, spin-polarised ones included (a lighter one in HSE06). Each gas is the lowest of a few shapes, in each functional's own lowest spin, which needn't be the measured ground state.", "starting_surface": "H₁₈O₉Si₅₄, over 115.2 Å². The slab was cut from the bulk crystal, with 3 bilayers and an H-capped back. The lowest bilayer and its H are held. The best arrangements from annealing with the learned potential PET-MAD-S were at most 0.01 eV lower in DFT. The full, ordered layer is an idealised ending.", "search": "Basin hopping with short anneals, on the learned potentials PET-MAD-XS and PET-MAD-S (1.6), which have no spin, tried 7,685 structures, with the added atoms on the surface, in its bonds and beneath it. The lowest structures with other added elements were also tried here, first on a learned potential. The surface's own atoms could move, but none was added or lost beyond the exchange, which fixes only the net composition. A structure didn't count if a molecule had come off (but for a hydride that hydrogen bonds hold), if two like added atoms had bonded, if one lay among the held atoms, or if it stood over 6 Å above the starting top. Nor did one in which another OH had come apart, though that can be downhill by itself. DFT calculated 15 of them and relaxed 5, with PET-MAD-S choosing the optimiser's steps. The lowest in this cell needn't be the real surface's form, nor one that it can reach.", "known_errors": "This kind's check against measurements passed for structures, and missed for energies and levels. In r²SCAN+rVV10, 25 bond lengths of adatoms on metals, Si and Ge were off by a mean 1.3% (0.03 Å), and the commonest site was right in all 30 layers, though for I on Ni(100) the lowest structure was a rebuilt one, and not the measured overlayer. It overbound H, O, Cl and I on metals by a mean 12% of the bond to the free atom (0.41 eV in 14 cases, against a mark of 8%), and by 28% in the four with a halogen. On those 14, rev-vdW-DF2 erred by 12% and RPBE by 5%. They take the lowest calculated coverage, which can be below the measured one. In r²SCAN+rVV10, eight changes of a work function, ionisation energy or electron affinity were off by a mean 38% (0.51 eV, against a mark of 25%), and 11 of 12 measured signs were right. The largest error was 87% (2.6 eV), for O on diamond, where the search found a rebuilt layer that the real surface needn't have. No binding energy was checked on a semiconductor. Against nine measured enthalpies of reactions among main-group gases, the bare electronic energies were off by a mean 2% (0.16 eV) in r²SCAN+rVV10, 8% in RPBE, 5% in rev-vdW-DF2 and 2% in HSE06. Against four of tungsten's fluorides, which also lack spin–orbit coupling, r²SCAN+rVV10 overbound by a mean 7% (0.9 eV). Removal energies haven't been checked against measurements, and aren't etch rates. They can jump by several eV between coverages, with how well the hole heals. Of about 1,600 whose remaining atoms another calculation also reached, a fifth were over 10% lower with the rest in its lowest known form. RPBE's removal energies can be far below the others'. In one test each on Si, TiN and HfO₂, relaxing the slabs in RPBE at its own volume raised them by 1, 5 and 19% (up to 0.65 eV), which closed under a fifth of that difference. A second search, twice as hard and from another seed, ended over 0.05 eV a cell above or below the first in 3 of 78 plain overlayers, and in 33 of 76 rebuilt layers. Those 33 differed by a median 3% of the mean reaction energy (0.04 eV), and four by over 10%. On the same structures and one k-point, VASP differed from our DFT code by a mean 0.7% in both 173 reaction energies (0.01 eV) and 100 removal energies (0.03 eV).", "lowest_structure_in_r²SCAN+rVV10": "The added atoms lie on the surface, and break none of its back bonds.", "reaction_energies_eV (negative is downhill)": [{"reaction": "OH(surface) + HF(g) → F(surface) + H₂O(g)", "mean_from_the_starting_surface": {"r²SCAN+rVV10": -0.32, "RPBE": -0.37, "rev-vdW-DF2": -0.29, "HSE06": -0.33}, "methods_on_its_sign": "they agree", "mean_from_3_to_6_in_the_cell": {"r²SCAN+rVV10": -0.31, "RPBE": -0.36, "rev-vdW-DF2": -0.28, "HSE06": -0.32}}, {"reaction": "OH(surface) + 1/2 F₂(g) → F(surface) + 1/2 O₂(g) + 1/2 H₂(g)", "mean_from_the_starting_surface": {"r²SCAN+rVV10": -0.65, "RPBE": -0.71, "rev-vdW-DF2": -0.58, "HSE06": -0.62}, "methods_on_its_sign": "they agree"}], "taking_off_an_atom": {"about": "The energy to take one atom of the surface into the gas, alone or with ligands from within 5 Å. PET-MAD-S ranked up to 12 unlike atoms that have enough within that reach, mostly with only their own and the nearest others, and DFT relaxed what the easiest of those left behind. That had no further search, so each value is an upper bound on its reaction's energy in this cell. A lone atom was taken from a modified site. Bonds and moves are net changes, since a like atom can drop into the hole. Only these products were tried.", "from_this_surface": [{"leaves_as": "SiF(g)", "its_unpaired_electrons_in_r²SCAN+rVV10": 1, "energy_eV": {"r²SCAN+rVV10": 6.12, "RPBE": 4.99, "rev-vdW-DF2": 5.46, "HSE06": 6.05}, "methods_on_the_sign": "they agree", "bonds_cut": {"Si–Si": 3}, "its_ligands": "It had 1 of its 1 ligand already. For this product no atom was tried with its neighbours' ligands, which could cost less.", "atoms_tried": 2, "largest_move_of_the_rest_Å": 0.17, "doubts": ["Some of these results are doubtful; see the notes after them."], "notes_on_the_results": {"doubts": ["It has little or no gap in r²SCAN+rVV10, and the mesh was chosen for a slab with one."]}}, {"leaves_as": "SiF₂(g)", "its_unpaired_electrons_in_r²SCAN+rVV10": 0, "energy_eV": {"r²SCAN+rVV10": 5.24, "RPBE": 4.07, "rev-vdW-DF2": 4.56, "HSE06": 5.17}, "methods_on_the_sign": "they agree", "bonds_cut": {"Si–Si": 3, "Si–F": 1}, "its_ligands": "It had 1 of its 2 ligands, and took 1 from other atoms.", "atoms_tried": 6, "largest_move_of_the_rest_Å": 0.17, "doubts": ["Some of these results are doubtful; see the notes after them."], "notes_on_the_results": {"doubts": ["It has little or no gap in r²SCAN+rVV10, and the mesh was chosen for a slab with one."]}}, {"leaves_as": "SiF₄(g)", "its_unpaired_electrons_in_r²SCAN+rVV10": 0, "energy_eV": {"r²SCAN+rVV10": 4.95, "RPBE": 4.07, "rev-vdW-DF2": 4.64, "HSE06": 5.02}, "methods_on_the_sign": "they agree", "bonds_cut": {"Si–F": 3, "Si–Si": 3}, "its_ligands": "It had 1 of its 4 ligands, and took 3 from other atoms.", "atoms_tried": 3, "largest_move_of_the_rest_Å": 0.5, "doubts": ["Some of these results are doubtful; see the notes after them."], "notes_on_the_results": {"doubts": ["It has little or no gap in r²SCAN+rVV10, and the mesh was chosen for a slab with one.", "In HSE06 the program warned of: unconfirmed state."]}}], "from_the_starting_surface": [{"leaves_as": "Si(g)", "its_unpaired_electrons_in_r²SCAN+rVV10": 2, "energy_eV": {"r²SCAN+rVV10": 7.1, "RPBE": 6.37, "rev-vdW-DF2": 6.67, "HSE06": 7.08}, "methods_on_the_sign": "they agree", "bonds_cut": {"Si–Si": 3, "Si–O": 1}, "net_bonds_gained_by_the_rest": {"Si–O": 1}, "atoms_tried": 2, "largest_move_of_the_rest_Å": 2.21}]}, "the_modified_layer": {"about": "All in r²SCAN+rVV10, as means over each group. For the surface's own atoms, two numbers are the values before and after the modification. Bonds are judged by distance. A back bond joins two of the starting surface's atoms, other than H and terminal groups, and counts as broken once it's 25% longer or another atom has gone into it. ICOHP (more negative for a stronger covalent bond, and not a bond energy) and the bond order ICOBI come from our DFT code's own, still provisional projection, and compare only between bonds of the same elements. Bader's charges are left out where their basins are in doubt. Löwdin's depend on the projection, and show only trends.", "added_atoms": [{"atoms": "6 F, bonded to 1 Si", "height_over_those_Å": 1.61, "Bader_charge_e": -0.87, "Löwdin_charge_e": -0.47, "F–Si": {"length_Å": 1.609, "ICOHP_eV": -8.01, "ICOBI": 0.66}}], "lowest_and_highest_added_atom_over_the_starting_top_Å": [-0.57, -0.55], "mean_distance_to_the_nearest_like_added_atom_Å": {"F": 3.84}, "the_surface's_atoms": [{"atoms": "6 Si, bonded to 1 F of the added atoms", "rise_Å": -0.03, "Bader_charge_e": [0.88, 0.83], "change_of_Löwdin_charge_e": 0.09, "back_bonds_an_atom": {"before": 3.0, "kept": 3.0}, "kept_back_bonds": {"to": "Si", "length_Å": [2.351, 2.345], "ICOHP_eV": [-5.62, -5.7], "ICOBI": [0.891, 0.898]}}], "broken_back_bonds_in_the_cell": 0}, "levels_eV": {"about": "The edges are the highest filled and lowest empty levels on the mesh, from the vacuum over the top face. The whole slab's are often states of its untreated back, so the upper half's take only levels with a third or more of their weight above about the starting slab's middle, and can jump by 1 eV or more as a level crosses that share. They are a thin slab's, which may be surface states, and aren't the bulk's ionisation energy or electron affinity.", "edges": {"r²SCAN+rVV10": {"before": {"whole_slab": [-4.36, -3.26], "upper_half": [-4.36, -3.26]}, "after": {"whole_slab": [-5.73, -4.59], "upper_half": [-5.73, -4.59]}}, "HSE06": {"before": {"whole_slab": [-4.7, -3.17], "upper_half": [-4.7, -3.17]}, "after": {"whole_slab": [-6.1, -4.53], "upper_half": [-6.1, -4.53]}}}, "rise_of_the_vacuum_level_over_the_held_atoms'_potential": {"r²SCAN+rVV10": 1.34, "RPBE": 1.28, "rev-vdW-DF2": 1.28, "HSE06": 1.36}}, "other_structures": {"others_that_r²SCAN+rVV10_relaxed_to_within_0.01_to_0.2_eV_a_cell": 3, "some_with_other_sites_or_bonds (which needn't be the next lowest)": [{"r²SCAN+rVV10_energy_above_this_one_eV_a_cell": 0.46, "added_atoms": "6 F bonded to 1 Si. Broken bonds of the surface's own: 9. New ones: 9."}]}, "structure": {"about": "Relaxed in r²SCAN+rVV10, in Cartesian Å, and without its 45 deepest atoms.", "cell": [[11.531, 0.0, 0.0], [-5.766, 9.986, 0.0], [0.0, 0.0, 30.0]], "added": ["F 1.92 7.77 12.13", "F 9.60 1.11 12.13", "F -0.01 4.44 12.13", "F 5.81 7.74 12.12", "F 3.89 4.40 12.12", "F 1.97 1.08 12.11"], "others": ["H -1.80 8.39 12.74", "H 7.86 5.07 12.74", "H 5.92 1.75 12.74", "O 5.73 0.97 12.21", "O 7.66 4.29 12.21", "O -1.96 7.61 12.21", "Si 5.77 1.10 10.56", "Si -1.92 7.75 10.56", "Si 7.69 4.42 10.56", "Si 1.92 7.77 10.52", "Si 9.60 1.11 10.52", "Si 0.00 4.44 10.52", "Si 5.78 7.76 10.50", "Si 3.86 4.43 10.50", "Si 1.94 1.10 10.50", "Si 0.00 2.22 9.78", "Si 1.93 5.55 9.78", "Si 3.85 8.88 9.78", "Si -0.01 8.87 9.77", "Si 7.68 2.22 9.77", "Si -1.93 5.54 9.77", "Si 5.78 5.54 9.75", "Si 3.86 2.21 9.75", "Si -3.83 8.87 9.75"]}, "run_times": ["r²SCAN+rVV10 relaxation of the starting surface in our DFT code, with other functionals' single points (81 atoms): 417 s on 16 vCPUs (AMD EPYC).", "r²SCAN+rVV10 relaxations of a gas in our DFT code, with other functionals' single points, 9 runs (1 to 5 atoms): 29 to 1,851 s each on 8 vCPUs (AMD EPYC).", "relaxations with the treatment undone, on the learned potential PET-MAD-S (1.6): 535 s on 16 vCPUs (AMD EPYC).", "r²SCAN+rVV10 relaxations of the surfaces that products leave behind, in our DFT code, with other functionals' single points, 2 runs (70 to 80 atoms): 2,016 to 13,256 s each on 16 vCPUs (AMD EPYC).", "HSE06 single points in our DFT code, from r²SCAN+rVV10's states, 2 runs (70 to 80 atoms): 52 to 143 s each on one H100.", "basin hopping on the learned potentials PET-MAD-XS and PET-MAD-S (1.6), 2 runs (75 atoms): 1,115 to 1,198 s each on 16 vCPUs (AMD EPYC, Intel Xeon).", "r²SCAN+rVV10 relaxations of a coverage's candidates in our DFT code, with other functionals' single points (75 atoms): 1,136 s on 16 vCPUs (AMD EPYC).", "relaxations with a learned potential, and not DFT (75 atoms): 1 s on one shared H100."]}